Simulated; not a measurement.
{"formula": "Ca4CoO6", "space_group": "R-3c", "property": "a calculation that gave no result", "of": {"calculation": "magnetocrystalline anisotropy", "settings": {"functional": "r2SCAN", "self-consistent": false}}, "method": {"name": "magnetocrystalline anisotropy, for the crystal as relaxed in r²SCAN+U (U = 2.3 eV on Co)", "program": "dft"}, "notes": ["The remaining notes are on the crystal's structure and ground state.", "In our tests on oxides, the gap in r²SCAN with a U missed measured ones by 0.5 eV on average, and was about as often too wide as too narrow.", "r²SCAN+U can choose the wrong magnetic order, or give one to a crystal that really has none."], "structure": {"cell": {"a": 9.114, "c": 11.065}, "sites": [["Ca", "6a", 0, 0, 0.25], ["Ca", "18e", 0.369, 0, 0.25], ["Co", "6b", 0, 0, 0], ["O", "36f", 0.0293, 0.1846, 0.4003]], "relaxed_in": "r²SCAN+U (U = 2.3 eV on Co)", "starting_structure": "a calculated one from the Alexandria database"}, "ground_state": {"method": "r²SCAN+U", "program": "dft", "energy_above_hull_meV_per_atom": 20, "magnetic_order": "antiferromagnetic"}, "notes_on_the_results": {"notes": ["The anisotropy is not settled, since second variation comes out unstable, and self-consistent runs alone aren't made for an order of so low a symmetry. The finest k-mesh has 54 points, with a smearing of 0.05 eV. An unstable response may be the method's fault, or the calculated collinear order may be no minimum."]}, "run_times": {"this_calculation": ["r²SCAN single point with force-theorem magnetic anisotropy, stopped by an error, 3 runs (22 atoms, 32 k-points, spin-polarised): 46 to 95 s each on 16 vCPUs (AMD EPYC), summing to 3.2 min.", "r²SCAN single point, 2 runs (22 atoms, spin-polarised): 33 s (32 k-points) and 39 s (54 k-points) on 16 vCPUs (AMD EPYC).", "pymatgen, Ewald sums of magnetic dipoles: 1 s on 4 vCPUs (Intel Xeon).", "Together these used 71 vCPU-minutes."]}}